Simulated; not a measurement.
{"formula": "LiLa2RuO6", "space_group": "P2_1/c", "property": "refractive index and optical absorption", "method": {"name": "r²SCAN by independent particles, moved to HSE06's gap, without excitons, local fields, phonons or spin–orbit coupling", "program": "dft", "known_error": "We have no test on magnets, and in our tests on 54 other crystals with direct gaps over 1.2 eV, it missed the refractive index measured below the gap by 3% on average."}, "notes": ["In a magnet one shift for all transitions is crude, and those within an ion's own shell, which colour many such crystals, are missing. r²SCAN misplaces the f levels of La, so the transitions from or to them are unreliable.", "The onsets share the error of HSE06's gap. In our one test on a magnet of a 4d or 5d metal HSE06's gap was about 2 eV wider than the measured one, and in 44 magnetic insulators of 3d metals it missed by 0.7 eV on average.", "The remaining notes are on the crystal's structure and ground state.", "r²SCAN can choose the wrong magnetic order, or give one to a crystal that really has none."], "caution": "The crystal's structure or ground state is in some doubt; see the notes after the results.", "structure": {"cell": {"a": 5.548, "b": 5.648, "c": 9.599, "beta": 125.25}, "sites": [["Li", "2a", 0, 0, 0], ["La", "4e", 0.2404, 0.047, 0.7489], ["Ru", "2d", 0.5, 0, 0.5], ["O", "4e", 0.1769, 0.1981, 0.4589], ["O", "4e", 0.2604, 0.7184, 0.4565], ["O", "4e", 0.338, 0.0195, 0.2582]], "relaxed_in": "r²SCAN", "starting_structure": "a measured one from the Crystallography Open Database"}, "values": {"refractive_index_at_long_wavelengths": 2.31, "electronic_permittivity": 5.33, "refractive_index_at_589_nm": 2.44, "refractive_index_at_589_nm_by_polarisation": {"at 7° from c": 2.41, "at 42° from a": 2.44, "at 32° from b": 2.48}, "birefringence_at_long_wavelengths": 0.04, "birefringence_at_589_nm": 0.067, "abbe_number": null, "onset_of_direct_absorption_at_1_per_μm_eV": 2.82, "onset_above_band_gap_eV": 0.27, "onset_of_direct_absorption_at_10_per_μm_eV": 2.96, "direct_absorption_at_589_nm_per_μm": 0, "efficiency_of_an_ideal_solar_cell_0.5_μm_thick_by_direct_absorption_percent": 6.8}, "ground_state": {"method": "r²SCAN", "program": "dft", "energy_above_hull_meV_per_atom": 0, "magnetic_order": "antiferromagnetic"}, "notes_on_the_results": {"notes": ["Every transition is moved up by 1.27 eV, which makes the least direct gap 2.55 eV, as in HSE06. That is also its band gap.", "The transition across r²SCAN's least direct gap is forbidden or nearly so: its Kane energy 2|p|²/m is under 0.01 eV. No transition at that point up to 3.0 eV higher has a mean Kane energy of 1 eV.", "Some polarisation reaches 1 per μm at 2.74 eV, and at 2.88 eV all of them do, a spread of 0.13 eV. The first polarisation lies at 29° from b and the last at 36° from a, 80° apart.", "Up to 10 eV, the mean ε₂, smoothed, has peaks of 2.9 at 3.1 eV, 5.2 at 4.1 eV, 5.9 at 7.6 eV and 5.5 at 8.9 eV.", "The mean index rises by 0.1547 from 656 to 486 nm, for an Abbe number of 9.3, which doesn't count, since the crystal absorbs at or near those wavelengths.", "Sunlight (AM1.5G) offers 5.6 mA/cm² above the band gap of 2.55 eV, of which a film 500 nm thick on a mirror, with no reflection at its front, absorbs 3.3. With only the radiative loss of a perfect absorber with that gap, a film's efficiency would be 6.8%.", "The remaining notes are on the crystal's structure and ground state.", "Without a U, the gap in r²SCAN of a compound with moments on an open d shell can be several times too narrow.", "The ground state leaves out spin–orbit coupling, which is strong on Ru, and can change or remove the moments, and with them the order and any gap."]}, "run_times": {"this_property": ["HSE06 single point (40 atoms, 16 k-points, spin-polarised): 30 s on 32 vCPUs (AMD EPYC).", "r²SCAN single point with independent-particle optics, 2 runs (40 atoms, 96 k-points, spin-polarised): 1.7 min (1 k-point for the optics, 166 empty bands) and 2.3 h (226 empty bands) on 16 vCPUs (AMD EPYC).", "Together these used 38 vCPU-hours."]}}